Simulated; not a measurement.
{"material": "AgMg(110) on B-ended VB₂(0001) (aluminium diboride structure)", "family": "metal films on borides", "design": {"metal": "AgMg(110)", "substrate": "VB2(0001):B"}, "interface": "AgMg(110) on B-ended VB₂(0001) (aluminium diboride structure)", "metal_structure": "caesium chloride", "model": "A clean film on a clean face, at 0 K. It is strained to a common cell with at least six of its atoms to a layer, and never to a smaller one or a multiple of that, even where the two lattices match, so it usually meets the face at many different sites. The work of adhesion is the work to part them, or twice the metal's surface energy if that is less. The contact angle follows from it by the Young–Dupré equation.", "method": "r²SCAN+rVV10 with PAW at 450 eV, in the DFT code. The learned potential PET-MAD searched for the face's reconstruction and the film's placing, and DFT relaxed the lowest that it found, with the ceramic's lower half held and the film's outer layers rigid. There is no dipole correction. Each material's crystal and surface energy, and an insulator's band edges, were calculated once beforehand, and aren't among this design's timed runs.", "check_against_measurements": {"summary": "The work of adhesion was compared with published wetting, mostly read at second hand (Samsonov 1973, Passerone 2006 and 2007, and others). Nearly all is of liquid drops, whose works were divided by 0.78, the median ratio of the liquids' measured tensions to the calculated surface energies. On 18 pairs, changes were 1.21 J/m² off, against 1.36 for predicting none. All 18 were calculated to wet fully, though 13 were measured at over 90°, perhaps on oxidised faces. Each value is then twice the metal's surface energy, whatever the substrate. With one disputed pair, Cu on TiB₂, the method is no better than predicting no change. The height is unchecked. Those pairs are all on TiB₂, ZrB₂ and HfB₂, so the other borides are unchecked, as are films of Sb, Bi and compounds.", "properties": {"work of adhesion": {"bar": "missed, with an error in a change of 1.21 J/m² where at most 0.45 was allowed, and 55% of signs right where 80% were needed", "least_change_taken_as_resolved": "1.3 J/m²"}}}, "warnings": ["The film is perfectly ordered, and none of its elements is let gather at a face. Its contact angle is only formal."], "work_of_adhesion_J_per_m2": 2.18, "work_to_part_J_per_m2": 2.72, "work_to_part_before_sides_relax_J_per_m2": 2.81, "work_to_part_by_PET_MAD_J_per_m2": 2.24, "given_back_as_sides_relax_J_per_m2": {"film": 0.05, "ceramic": 0.04}, "contact_angle_degrees": 0, "metal_surface_energy_J_per_m2": 1.09, "ceramic_surface_energy_mean_of_both_faces_J_per_m2": 3.79, "first_layer_above_highest_ceramic_atom_angstrom": 2.13, "first_layer_to_nearest_ceramic_atom": {"Ag–B": {"least_angstrom": 2.38, "mean_angstrom": 2.41, "film_atoms": 5, "film_atoms_near_the_least": 5, "near_means_within_angstrom": 0.35}, "Ag–V": {"least_angstrom": 3.88, "mean_angstrom": 3.97, "film_atoms": 5, "film_atoms_near_the_least": 5, "near_means_within_angstrom": 0.35}, "Mg–B": {"least_angstrom": 2.27, "mean_angstrom": 2.34, "film_atoms": 5, "film_atoms_near_the_least": 5, "near_means_within_angstrom": 0.35}, "Mg–V": {"least_angstrom": 3.47, "mean_angstrom": 3.79, "film_atoms": 5, "film_atoms_near_the_least": 2, "near_means_within_angstrom": 0.35}}, "in_the_top_angstrom_of_a_cell_of_the_bare_face": "2 B", "area_angstrom2": 77.1, "film_principal_strains": [0.0519, -0.0411], "angle_as_laid_between_film_shortest_in_plane_bond_and_face_shortest_repeat_degrees": 15.3, "k_mesh": [4, 3, 1], "crystals": ["AgMg is indexed in Pm-3m, with a = 3.288 Å, as DFT relaxed it. It started from the Crystallography Open Database's entry 1509456, which PET-MAD relaxed first."], "structure_relaxed_by_PET_MAD": {"cell_angstrom": [[5.967, 5.167, 0.0], [-8.95, 5.167, 0.0], [0.0, 0.0, 27.557]], "elements": ["B", "B", "B", "B", "B", "B", "B", "B", "B", "B", "B", "B", "B", "B", "B", "B", "B", "B", "B", "B", "V", "V", "V", "V", "V", "V", "V", "V", "V", "V", "B", "B", "B", "B", "B", "B", "B", "B", "B", "B", "B", "B", "B", "B", "B", "B", "B", "B", "B", "B", "V", "V", "V", "V", "V", "V", "V", "V", "V", "V", "B", "B", "B", "B", "B", "B", "B", "B", "B", "B", "B", "B", "B", "B", "B", "B", "B", "B", "B", "B", "V", "V", "V", "V", "V", "V", "V", "V", "V", "V", "Mg", "Mg", "Mg", "Mg", "Mg", "Ag", "Ag", "Ag", "Ag", "Ag", "Mg", "Mg", "Mg", "Mg", "Mg", "Ag", "Ag", "Ag", "Ag", "Ag", "Mg", "Mg", "Mg", "Mg", "Mg", "Ag", "Ag", "Ag", "Ag", "Ag", "Mg", "Mg", "Mg", "Mg", "Mg", "Ag", "Ag", "Ag", "Ag", "Ag"], "positions_angstrom": [[0.008, 8.604, 12.965], [-4.486, 6.043, 12.93], [1.517, 6.019, 12.895], [-2.967, 3.442, 12.943], [-1.476, 6.001, 12.906], [4.461, 6.025, 12.841], [-0.012, 3.445, 12.931], [-2.994, 8.603, 12.928], [-7.475, 6.05, 12.902], [2.983, 3.449, 12.795], [-4.464, 4.312, 12.928], [-2.973, 6.871, 12.933], [2.999, 6.892, 12.841], [-1.491, 4.298, 12.794], [0.016, 6.866, 12.904], [-0.025, 1.728, 12.889], [1.503, 4.301, 12.93], [-1.501, 9.479, 12.962], [-5.982, 6.913, 12.905], [4.459, 4.306, 12.948], [-5.96, 5.157, 11.363], [-4.466, 7.743, 11.368], [1.487, 7.747, 11.368], [-2.994, 5.174, 11.367], [-1.499, 7.761, 11.363], [-1.484, 2.583, 11.34], [0.003, 5.168, 11.35], [5.972, 5.169, 11.368], [1.487, 2.582, 11.349], [2.973, 5.167, 11.341], [-5.968, 3.444, 9.871], [-4.477, 6.028, 9.87], [1.49, 6.031, 9.862], [-2.986, 3.446, 9.869], [-1.493, 6.03, 9.868], [-1.491, 0.859, 9.857], [-0.001, 3.446, 9.861], [-2.983, 8.613, 9.872], [-7.457, 6.027, 9.868], [2.985, 3.442, 9.854], [-4.476, 4.305, 9.871], [-2.982, 6.89, 9.87], [-2.985, 1.724, 9.857], [-1.494, 4.309, 9.854], [-0.003, 6.891, 9.868], [0.001, 1.72, 9.862], [1.492, 4.305, 9.861], [-7.458, 4.306, 9.871], [-5.966, 6.888, 9.869], [4.477, 4.305, 9.87], [-5.967, 5.167, 8.37], [-4.475, 7.751, 8.37], [-4.475, 2.584, 8.37], [-2.983, 5.167, 8.37], [-1.492, 7.751, 8.37], [-1.492, 2.584, 8.37], [0.0, 5.167, 8.37], [0.0, 0.0, 8.37], [1.492, 2.584, 8.37], [2.983, 5.167, 8.37], [-0.002, 8.613, 6.822], [-4.477, 6.029, 6.822], [1.49, 6.029, 6.822], [-2.985, 3.446, 6.822], [-1.493, 6.029, 6.822], [4.474, 6.029, 6.822], [-0.002, 3.446, 6.822], [-2.985, 8.613, 6.822], [-7.46, 6.029, 6.822], [2.982, 3.446, 6.822], [-4.476, 4.307, 6.821], [-2.985, 6.891, 6.821], [2.982, 6.891, 6.821], [-1.493, 4.307, 6.821], [-0.001, 6.891, 6.821], [-0.001, 1.723, 6.821], [1.49, 4.307, 6.821], [-1.493, 9.474, 6.821], [-5.968, 6.891, 6.821], [4.474, 4.307, 6.821], [-5.969, 5.168, 5.5], [-4.477, 7.752, 5.5], [1.49, 7.752, 5.5], [-2.985, 5.168, 5.5], [-1.494, 7.752, 5.5], [-1.494, 2.584, 5.5], [-0.002, 5.168, 5.5], [5.965, 5.168, 5.5], [1.49, 2.584, 5.5], [2.981, 5.168, 5.5], [3.717, 6.43, 15.039], [-1.661, 4.383, 15.031], [-6.236, 5.332, 14.78], [-1.239, 7.557, 14.78], [3.12, 3.324, 15.032], [0.408, 2.311, 15.11], [1.062, 5.4, 15.11], [-3.739, 6.44, 15.183], [-4.299, 3.303, 15.089], [-3.186, 9.564, 15.1], [0.133, 0.754, 17.412], [0.727, 3.852, 17.414], [-4.045, 4.861, 17.419], [1.317, 6.952, 17.41], [-3.453, 8.007, 17.425], [-1.972, 2.822, 17.327], [-1.366, 5.98, 17.234], [-6.14, 6.895, 17.232], [-0.774, 9.027, 17.185], [3.412, 4.884, 17.33], [3.753, 6.426, 19.732], [-1.617, 4.359, 19.732], [-6.39, 5.393, 19.732], [-1.02, 7.46, 19.732], [3.156, 3.326, 19.732], [0.471, 2.292, 19.732], [1.068, 5.393, 19.732], [-3.705, 6.426, 19.732], [-4.302, 3.326, 19.732], [-3.109, 9.527, 19.732], [0.173, 0.742, 22.057], [0.77, 3.842, 22.057], [-4.004, 4.876, 22.057], [1.366, 6.943, 22.057], [-3.407, 7.976, 22.057], [-1.915, 2.809, 22.057], [-1.319, 5.91, 22.057], [-6.092, 6.943, 22.057], [-0.722, 9.01, 22.057], [3.455, 4.876, 22.057]]}, "structure_relaxed_by_DFT": {"cell_angstrom": [[5.967, 5.167, 0.0], [-8.95, 5.167, 0.0], [0.0, 0.0, 27.557]], "elements": ["B", "B", "B", "B", "B", "B", "B", "B", "B", "B", "B", "B", "B", "B", "B", "B", "B", "B", "B", "B", "V", "V", "V", "V", "V", "V", "V", "V", "V", "V", "B", "B", "B", "B", "B", "B", "B", "B", "B", "B", "B", "B", "B", "B", "B", "B", "B", "B", "B", "B", "V", "V", "V", "V", "V", "V", "V", "V", "V", "V", "B", "B", "B", "B", "B", "B", "B", "B", "B", "B", "B", "B", "B", "B", "B", "B", "B", "B", "B", "B", "V", "V", "V", "V", "V", "V", "V", "V", "V", "V", "Mg", "Mg", "Mg", "Mg", "Mg", "Ag", "Ag", "Ag", "Ag", "Ag", "Mg", "Mg", "Mg", "Mg", "Mg", "Ag", "Ag", "Ag", "Ag", "Ag", "Mg", "Mg", "Mg", "Mg", "Mg", "Ag", "Ag", "Ag", "Ag", "Ag", "Mg", "Mg", "Mg", "Mg", "Mg", "Ag", "Ag", "Ag", "Ag", "Ag"], "positions_angstrom": [[0.003, 8.603, 12.933], [-4.482, 6.041, 12.924], [1.508, 6.02, 12.883], [-2.972, 3.441, 12.934], [-1.482, 6.005, 12.895], [4.463, 6.029, 12.828], [-0.006, 3.444, 12.918], [-2.992, 8.61, 12.908], [-7.47, 6.045, 12.876], [2.982, 3.452, 12.79], [-4.468, 4.306, 12.907], [-2.978, 6.875, 12.925], [2.993, 6.887, 12.829], [-1.491, 4.296, 12.789], [0.008, 6.869, 12.872], [-0.018, 1.728, 12.882], [1.496, 4.304, 12.916], [-1.496, 9.479, 12.932], [-5.979, 6.911, 12.896], [4.462, 4.308, 12.938], [-5.957, 5.16, 11.377], [-4.467, 7.748, 11.372], [1.487, 7.747, 11.378], [-2.993, 5.168, 11.371], [-1.502, 7.757, 11.377], [-1.488, 2.584, 11.348], [0.001, 5.166, 11.356], [5.97, 5.17, 11.379], [1.49, 2.584, 11.357], [2.978, 5.165, 11.348], [-5.968, 3.445, 9.873], [-4.476, 6.028, 9.87], [1.49, 6.031, 9.862], [-2.986, 3.446, 9.866], [-1.493, 6.031, 9.868], [-1.491, 0.859, 9.858], [-0.001, 3.445, 9.86], [-2.981, 8.612, 9.87], [-7.457, 6.026, 9.868], [2.985, 3.442, 9.858], [-4.478, 4.306, 9.87], [-2.983, 6.89, 9.87], [-2.985, 1.723, 9.858], [-1.494, 4.309, 9.858], [-0.002, 6.892, 9.868], [0.001, 1.719, 9.863], [1.492, 4.305, 9.86], [-7.458, 4.305, 9.873], [-5.966, 6.887, 9.868], [4.478, 4.304, 9.866], [-5.967, 5.167, 8.37], [-4.475, 7.751, 8.37], [-4.475, 2.584, 8.37], [-2.983, 5.167, 8.37], [-1.492, 7.751, 8.37], [-1.492, 2.584, 8.37], [0.0, 5.167, 8.37], [0.0, 0.0, 8.37], [1.492, 2.584, 8.37], [2.983, 5.167, 8.37], [-0.002, 8.613, 6.822], [-4.477, 6.029, 6.822], [1.49, 6.029, 6.822], [-2.985, 3.446, 6.822], [-1.493, 6.029, 6.822], [4.474, 6.029, 6.822], [-0.002, 3.446, 6.822], [-2.985, 8.613, 6.822], [-7.46, 6.029, 6.822], [2.982, 3.446, 6.822], [-4.476, 4.307, 6.821], [-2.985, 6.891, 6.821], [2.982, 6.891, 6.821], [-1.493, 4.307, 6.821], [-0.001, 6.891, 6.821], [-0.001, 1.723, 6.821], [1.49, 4.307, 6.821], [-1.493, 9.474, 6.821], [-5.968, 6.891, 6.821], [4.474, 4.307, 6.821], [-5.969, 5.168, 5.5], [-4.477, 7.752, 5.5], [1.49, 7.752, 5.5], [-2.985, 5.168, 5.5], [-1.494, 7.752, 5.5], [-1.494, 2.584, 5.5], [-0.002, 5.168, 5.5], [5.965, 5.168, 5.5], [1.49, 2.584, 5.5], [2.981, 5.168, 5.5], [3.726, 6.437, 15.058], [-1.592, 4.4, 15.058], [-6.285, 5.358, 14.822], [-1.179, 7.535, 14.822], [3.079, 3.312, 15.059], [0.373, 2.277, 15.162], [1.115, 5.43, 15.159], [-3.731, 6.44, 15.229], [-4.24, 3.423, 15.157], [-3.225, 9.458, 15.161], [0.133, 0.739, 17.44], [0.731, 3.855, 17.434], [-4.028, 4.885, 17.48], [1.326, 6.972, 17.438], [-3.46, 7.993, 17.481], [-1.949, 2.829, 17.352], [-1.338, 6.001, 17.27], [-6.156, 6.881, 17.271], [-0.764, 9.027, 17.224], [3.404, 4.883, 17.354], [3.749, 6.431, 19.754], [-1.621, 4.364, 19.754], [-6.394, 5.397, 19.754], [-1.024, 7.464, 19.754], [3.152, 3.33, 19.754], [0.467, 2.297, 19.754], [1.064, 5.397, 19.754], [-3.709, 6.431, 19.754], [-4.306, 3.33, 19.754], [-3.113, 9.531, 19.754], [0.169, 0.746, 22.079], [0.766, 3.847, 22.079], [-4.008, 4.88, 22.079], [1.362, 6.948, 22.079], [-3.411, 7.981, 22.079], [-1.919, 2.814, 22.079], [-1.323, 5.914, 22.079], [-6.096, 6.948, 22.079], [-0.726, 9.014, 22.079], [3.451, 4.88, 22.079]]}, "work_of_adhesion_is_capped": "The calculated work to part is larger than the metal's own work of cohesion, so the work of adhesion is the latter. The work to part is the interface's, and a margin of under about 0.1 J/m² doesn't settle which would break first.", "run_times": ["search of a film's placings with PET-MAD (130 atoms): 76 s on 16 vCPUs (AMD EPYC).", "r²SCAN+rVV10 relaxation of a slab, 5 runs (40 to 130 atoms): 35 to 207 s each on 16 vCPUs (AMD EPYC, Intel Xeon)."]}